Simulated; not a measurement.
{"formula": "ZrSnS3", "space_group": "Pnma", "property": "point defect", "of": {"defect": "interstitial H"}, "method": {"name": "HSE06 supercell at one k-point, with the atoms held where r²SCAN+rVV10 left them after a search in PBEsol, and corrected for its size", "program": "VASP 6.6.1, with our DFT code for the band gap and the permittivities, and pydefect 0.10.1 for the correction", "known_error": "Hydrogen's levels were 0.09 eV from measured ones on average in eight semiconductors."}, "notes": ["Charges from +1 to −1 were calculated, in a supercell of 60 atoms whose images lie 10.0 Å apart. There, at one mean-value k-point, away from Γ, VASP relaxed twelve defect structures with PBEsol, and then, with r²SCAN+rVV10, the best at each charge that the defect held. A relaxation stops, often at its first step in the second functional, once it is predicted to gain under 4 meV more in the first or 8 meV in the second, and that gain is counted. One that runs out of steps may have up to 50 meV left. The size correction (after Kumagai and Oba) uses a static permittivity of 16 to 31 by axis.", "VASP then ran HSE06 on three of the defect's structures and on the perfect cell, with the atoms held. Those are the states that were stable in r²SCAN or might become so, and the hybrid hasn't tested any other charge. The valence-band top is the perfect cell's highest level, moved by r²SCAN's step from its k-point to the true top, and the gap of 1.5 eV is HSE06's by our DFT code. These values leave out spin–orbit coupling, which hardly changes the ground state's gap.", "Only its likeliest places were calculated, so a lower one may have been missed. Only the nearest neighbours are listed, so longer bonds may be left out.", "The remaining notes are on the crystal's structure and ground state.", "The gap in r²SCAN+rVV10 is typically 20 to 30% too narrow, by our tests."], "structure": {"cell": {"a": 9.303, "b": 3.728, "c": 13.83}, "sites": [["Zr", "4c", 0.1622, 0.25, 0.0484], ["Sn", "4c", 0.0445, 0.25, 0.6715], ["S", "4c", 0.0113, 0.25, 0.8921], ["S", "4c", 0.1702, 0.25, 0.4928], ["S", "4c", 0.2719, 0.25, 0.2167]], "relaxed_in": "r²SCAN+rVV10", "starting_structure": "a measured one from the Crystallography Open Database"}, "values": {"host_band_gap_eV": 1.52, "stable_charges": [1, -1], "transition_levels": [{"charges": "+1/-1", "above_valence_band_eV": 1.29, "below_conduction_band_eV": 0.23}]}, "ground_state": {"method": "r²SCAN+rVV10", "program": "our DFT code", "energy_above_hull_meV_per_atom": 0, "magnetic_order": "none"}, "notes_on_the_results": {"notes": ["As the Fermi level rises through the gap, the defect's charge goes from +1 to −1. (+1/−1) lies 1.29 eV above the valence-band top and 0.23 eV below the conduction-band bottom. It takes more than one electron at once (negative U), and there the charge 0 lies 0.21 eV higher by a hydrogen-like estimate.", "Counting from the valence-band top, the study from r²SCAN+rVV10's energies, in the same gap, has (+1/−1) at 1.23 eV.", "At a charge of +1, it has 1 S at 1.35 Å. At a charge of −1, it has 3 Zr at 2.06 Å and 4 S at 2.35 to 2.49 Å."]}, "run_times": {"this_property": ["Our DFT code, r²SCAN single point, 2 runs (20 atoms): 8 s (20 k-points) and 48 s (84 k-points) on 4 vCPUs.", "Our DFT code, r²SCAN single point with band energies (20 atoms, 20 k-points, bands at 93 k-points): 15 s on 16 vCPUs (AMD EPYC).", "Our DFT code, r²SCAN single point with band energies (20 atoms, 20 k-points, bands at 14 k-points): 28 s on 4 vCPUs (Intel Xeon).", "Our DFT code, HSE06 single point with band energies (20 atoms, 32 k-points, bands at 3 k-points): 2.9 min on 32 vCPUs (AMD EPYC).", "Our DFT code, r²SCAN single point with band energies (20 atoms, 48 k-points, bands at 4 k-points): 16 s on 4 vCPUs (AMD EPYC).", "Our DFT code, r²SCAN DFPT Γ-point phonons, permittivity and Born charges with their ground state (20 atoms, 60 k-points, further k-points of its own for the field's response): 2.4 min on 16 vCPUs (AMD EPYC).", "pydefect, finite-size charge corrections, 17 runs: 2 to 4 s each on 4 vCPUs (AMD EPYC), summing to 41 s.", "Its runs, timed or not, include those on the perfect crystal, and the semilocal search for the defect's structures."]}}